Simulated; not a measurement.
{"formula": "MgSe", "space_group": "P6_3/mmc", "property": "refractive index and optical absorption", "method": {"name": "r²SCAN by independent particles, moved to HSE06's gap, without excitons, local fields, phonons or spin–orbit coupling", "program": "dft", "known_error": "In our tests on 54 crystals with direct gaps over 1.2 eV, it missed the refractive index measured below the gap by 3% on average, while Abbe numbers were about a quarter too high, and absorption near the edge was often only half the measured."}, "notes": ["The onsets share the error of HSE06's gap. In our tests on 150 semiconductors to which it gave 1 to 4 eV, HSE06 missed the measured gap by 0.3 eV on average, and was up to about 1 eV too narrow in ionic ones.", "The remaining notes are on the crystal's structure and ground state.", "The gap in r²SCAN is typically 20 to 30% too narrow, by our tests."], "caution": "Some of these results are doubtful; see the notes after them.", "structure": {"cell": {"a": 3.846, "c": 6.416}, "sites": [["Mg", "2a", 0, 0, 0], ["Se", "2c", "1/3", "2/3", 0.25]], "relaxed_in": "r²SCAN", "starting_structure": "a calculated one from the Alexandria database"}, "values": {"refractive_index_at_long_wavelengths": 2.43, "electronic_permittivity": 5.92, "refractive_index_at_589_nm": 2.56, "refractive_index_at_589_nm_by_polarisation": {"across c": 2.55, "along c": 2.56}, "birefringence_at_long_wavelengths": 0.01, "birefringence_at_589_nm": 0.009, "abbe_number": 16, "onset_of_direct_absorption_at_1_per_μm_eV": 3.43, "onset_above_band_gap_eV": 0.08, "onset_of_direct_absorption_at_10_per_μm_eV": 4.4, "direct_absorption_at_589_nm_per_μm": 0, "efficiency_of_an_ideal_solar_cell_0.5_μm_thick_by_direct_absorption_percent": 1.5}, "measured": ["Measured on MgSe (rock-salt, Fm-3m): electronic permittivity 5.95.", "Measured on MgSe (rock salt, Fm-3m): electronic permittivity 5.9.", "Measured on MgSe (phase not stated): refractive index 2.42 (at 589 nm).", "Measured on MgSe (halite type, Fm-3m): refractive index 2.48 (at 589 nm).", "Measured on MgSe (phase not stated): refractive index 2.44 (at 589 nm).", "Measured on MgSe (rock salt, Fm-3m): refractive index 2.44 (at 589 nm)."], "ground_state": {"method": "r²SCAN", "program": "dft", "energy_above_hull_meV_per_atom": 24, "magnetic_order": "none"}, "notes_on_the_results": {"notes": ["Every transition is moved up by 0.13 eV, which makes the least direct gap 3.38 eV, as in HSE06. The band gap in HSE06 is 3.35 eV, and without phonons nothing is absorbed between the two.", "The transition across r²SCAN's least direct gap, at Γ, is allowed: its Kane energy 2|p|²/m is 11.52 eV, as a mean over polarisations (17 across c and 0.00 along c). That is summed over the 2 transitions within about 0.03 eV of the lowest. Another strong transition lies only 0.14 eV higher, and isn't counted.", "Some polarisation reaches 1 per μm at 3.41 eV, and at 3.56 eV all of them do, a spread of 0.15 eV. By axis, it is first reached at 3.41 eV across c and 3.56 eV along c.", "Up to 10 eV, the mean ε₂, smoothed, has a peak of 16 at 5.9 eV.", "Spin–orbit coupling, which is left out, narrows the least direct gap by 0.14 eV, and may move the onsets by as much.", "The remaining notes are on the crystal's structure and ground state.", "The crystal lies 24 meV per atom above another structure of this formula, one from the Materials Project in space group P6_3mc.", "Another structure of this formula, a measured one (COD 9008673) in space group Fm-3m, lies 12 meV per atom below the crystal."]}, "run_times": {"this_property": ["HSE06 single point with band energies (4 atoms, 75 k-points, bands at 3 k-points): 8 s on 16 vCPUs (AMD EPYC).", "r²SCAN single point with independent-particle optics, 2 runs (4 atoms, 320 k-points): 3 s (1 k-point for the optics, 9 empty bands) and 22 s (17 empty bands) on 4 vCPUs (AMD EPYC).", "Together these used 3.8 vCPU-minutes."]}}